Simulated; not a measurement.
{"formula": "Ca3Be2TiSi2As6O20", "space_group": "P-3c1", "property": "relaxed structure and formation energy", "method": {"name": "r²SCAN", "program": "dft", "known_error": "On oxides and halides in our tests, it missed measured formation enthalpies by 0.07 eV per atom and volumes by 1% on average. Its competing phases and elements may have used any of our builds. Put on one zero, their energies agreed within 0.13 meV per atom in nine of ten, but about one magnetic run in fifty ended in another state."}, "notes": ["A learned potential took the relaxation's first steps, and DFT finished it. No distortion of lower symmetry was looked for, except any that an order of spins or orbitals brings, so the crystal may be unstable against one.", "The hull is built from a list of measured and predicted phases of these elements, in the same method. Most of those were relaxed by a learned potential and then loosely by DFT, which in a few left the potential's cell as it was.", "In our tests the cohesive energies of 22 transition metals missed by 0.4 eV per atom on average, and a compound carries its elements' errors in proportion.", "A label such as O1 counts that element's sites, in the structure's order.", "Our list of phases has no other structure of this formula, so none was compared.", "The gap in r²SCAN is typically 20 to 30% too narrow, by our tests."], "structure": {"cell": {"a": 8.323, "c": 15.299}, "sites": [["Ca", "6f", 0.407, 0, 0.25], ["Be", "4d", "1/3", "2/3", 0.1314], ["Ti", "2a", 0, 0, 0.25], ["Si", "4d", "1/3", "2/3", 0.4269], ["As", "12g", 0.0186, 0.297, 0.6041], ["O", "4d", "1/3", "2/3", 0.0295], ["O", "12g", 0.1082, 0.2217, 0.3241], ["O", "12g", 0.1287, 0.5315, 0.8831], ["O", "12g", 0.1844, 0.4638, 0.6751]], "relaxed_in": "r²SCAN", "before_relaxation": {"source": "a calculated one from the Materials Project", "space_group": "P-3c1", "cell": {"a": 8.432, "c": 15.5}, "sites": [["Ca", "6f", 0.4066, 0, 0.25], ["Be", "4d", "1/3", "2/3", 0.1307], ["Ti", "2a", 0, 0, 0.25], ["Si", "4d", "1/3", "2/3", 0.4271], ["As", "12g", 0.0187, 0.2963, 0.6042], ["O", "4d", "1/3", "2/3", 0.0294], ["O", "12g", 0.1062, 0.2209, 0.3239], ["O", "12g", 0.1292, 0.5319, 0.8833], ["O", "12g", 0.1854, 0.4651, 0.6749]]}}, "values": {"formation_energy_eV_per_atom": -2.438, "energy_above_hull_meV_per_atom": 0, "cohesive_energy_eV_per_atom": 5.43, "band_gap_eV": 2.94, "gap_is_direct": true, "least_direct_gap_eV": 2.94, "density_g_per_cm3": 3.66, "volume_Å3_per_atom": 13.5, "magnetic_order": "none", "dimensions_of_bonding": 3, "is_polar": false, "nearest_neighbours_Å": {"Be–O": 1.56, "Si–O": 1.57, "As–O": 1.76, "Ti–O": 1.96, "Ca–O": 2.42}, "neighbours": {"Ca": "8 O (4 at 2.42, 2 at 2.47 and 2 at 2.54 Å) [distorted CaO₈ triangular dodecahedron]", "Be": "4 O (1 at 1.56 and 3 at 1.66 Å) [BeO₄ tetrahedron, angles 105 to 114°]", "Ti": "6 O at 1.96 Å [TiO₆ octahedron]", "Si": "4 O (1 at 1.57 and 3 at 1.64 Å) [SiO₄ tetrahedron, angles 104 to 114°]", "As": "3 O (1 at 1.76, 1 at 1.78 and 1 at 1.84 Å) [AsO₃ trigonal pyramid]", "O1": "1 Be at 1.56 Å and 1 Si at 1.57 Å", "O2": "1 As at 1.78 Å, 1 Ti at 1.96 Å (As–O–Ti 122°) and 1 Ca at 2.42 Å", "O3": "1 Si at 1.64 Å, 1 As at 1.84 Å (Si–O–As 127°) and 1 Ca at 2.47 Å", "O4": "1 Be at 1.66 Å, 1 As at 1.76 Å and 2 Ca at 2.42 and 2.54 Å"}, "shortest_distances_of_other_pairs_Å": {"Ca–Be": 3.11, "Be–Si": 3.13, "Ca–Ti": 3.39, "Ca–Si": 3.7}, "lowest_mixture_of_other_formulas": [{"formula": "CaAsO3", "space_group": "P-1", "share_of_atoms": 0.294, "formation_energy_eV_per_atom": -2.305, "structure_is_by_analogy": true}, {"formula": "As2O3", "space_group": "P2_1/c", "share_of_atoms": 0.245, "formation_energy_eV_per_atom": -1.265, "structure_is_from": "the Materials Project"}, {"formula": "CaTiSiO5", "space_group": "P2_1/c", "share_of_atoms": 0.235, "formation_energy_eV_per_atom": -3.323, "structure_is_from": "the Materials Project"}, {"formula": "Be2SiO4", "space_group": "R-3", "share_of_atoms": 0.206, "formation_energy_eV_per_atom": -3.012, "structure_is_from": "the Materials Project"}, {"formula": "As", "share_of_atoms": 0.02}], "energy_above_that_mixture_meV_per_atom": -48}, "measured": ["Measured: volume 13.45 Å³/atom (diffraction)."], "notes_on_the_results": {"notes": ["Through its 8 O, Ca shares edges with 2 Be, 1 Ti and 2 As, and corners with 4 Ca, 2 Si and 4 As. Through its 4 O, Be shares edges with 3 Ca, and corners with 1 Si and 3 As. Through its 6 O, Ti shares edges with 3 Ca, and corners with 6 As. Through its 4 O, Si shares corners with 3 Ca, 1 Be and 3 As. Through its 3 O, As shares an edge with 1 Ca, and corners with 2 Ca, 1 Be, 1 Ti and 1 Si.", "The formation energy is relative to fcc Ca, hcp Be, ω-Ti (lower in r²SCAN than its usual form), diamond Si, black As (not its usual form) and O₂ molecules.", "The relaxed crystal is itself among the listed phases, one from the Materials Project, and the Materials Project or the COD lists a sample in its space group.", "No moments survive from a start with parallel spins.", "The band gap is direct, at K."]}, "run_times": {"relaxation_and_ground_state": ["The learned potential PET-MAD, first guess at the structure, which DFT may not use (68 atoms): 18 s on 4 vCPUs (AMD EPYC).", "r²SCAN single point (68 atoms, 18 k-points, spin-polarised): 37 s on 4 vCPUs (AMD EPYC 9R45).", "r²SCAN single point (68 atoms, 75 k-points): 4 s on one H100 GPU.", "r²SCAN relaxation (68 atoms, 18 k-points, 5 steps): 14 s on 16 vCPUs (AMD EPYC).", "r²SCAN single point with band energies, 2 runs (68 atoms, 18 k-points): 4 s (bands at 21 k-points) and 5 s (bands at 43 k-points) on one H100 GPU.", "Together these used 7.4 vCPU-minutes and 13 s of an H100."]}}